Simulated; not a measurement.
{"formula": "AcC2", "space_group": "I4/mmm", "property": "plasma frequency and Fermi velocity", "method": {"name": "r²SCAN", "program": "The DFT code and BoltzTraP2 26.3.1", "known_error": "In our tests on 28 metals, its plasma frequencies missed the measured ones by 13% in the median and were mostly too high, most of all in the magnets Fe and FeSn, at 1.7 and 2.6 times the measured."}, "notes": ["BoltzTraP2 interpolated the bands from 834 irreducible k-points. The sums over the Fermi surface are at 300 K, without spin–orbit coupling. The plasma frequency is Drude's, unscreened. All electrons are taken to have one mean free path λ, which isn't calculated. Correlations that make electrons heavier are left out."], "caution": "The crystal's structure or ground state is in some doubt; see the notes after the results.", "structure": {"cell": {"a": 4.098, "c": 6.8}, "sites": [["Ac", "2a", 0, 0, 0], ["C", "4e", 0, 0, 0.4052]], "relaxed_in": "r²SCAN", "starting_structure": "a calculated one, made by putting other elements into a structure from the Materials Project or the Crystallography Open Database and relaxing it with the learned potential PET-OMat"}, "values": {"plasma_frequency_eV": 5.58, "rms_fermi_velocity_1e5_m_per_s": 8.41, "resistivity_times_mean_free_path_1e-16_ohm_m2": 14.1, "lowest_plasma_frequency_eV": 5.2, "highest_plasma_frequency_eV": 6.26, "resistivity_times_mean_free_path_along_best_axis_1e-16_ohm_m2": 11.3, "resistivity_times_mean_free_path_along_worst_axis_1e-16_ohm_m2": 16.0}, "ground_state": {"method": "r²SCAN", "program": "dft", "energy_above_hull_meV_per_atom": 7, "magnetic_order": "none"}, "notes_on_the_results": {"notes": ["The plasma frequency is 5.20 eV in the ab plane and 6.26 along c, with a root mean square of 5.58. On their own k-mesh, these sums have 0.32 states per eV and atom at the Fermi level.", "The resistivity times λ is 16.0 × 10⁻¹⁶ Ω m² in the ab plane and 11.3 along c, with a harmonic mean of 14.1.", "The remaining notes are on the crystal's structure and ground state.", "The crystal lies 7 meV per atom above another structure of this formula, one from our own calculations in space group Immm."]}, "run_times": {"this_property": ["r²SCAN single point with band energies, 5 runs (3 atoms, 800 k-points): from 3 s (bands at 126 k-points) to 23 s (bands at 834 k-points) on 4 vCPUs, summing to 46 s.", "BoltzTraP2, band interpolation and Boltzmann transport, 3 runs (3 atoms, 2 bands): from 5 s (126 irreducible k-points) to 8 s (834 irreducible k-points) on 4 vCPUs (AMD EPYC), summing to 18 s.", "Together these used 4.3 vCPU-minutes."]}}